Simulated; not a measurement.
{"formula": "BaMo3O10", "space_group": "P2_1/c", "property": "point defect", "of": {"defect": "Cl on O's site", "site": ["O", "4e", 0.4332, 0.6394, 0.9157]}, "method": {"name": "r²SCAN supercell at one k-point, searched from several starting structures in PBEsol, relaxed in VASP, given its energies by single points in our DFT code, corrected for its size, and set against HSE06's band edges", "program": "VASP 6.6.1 for the supercells' structures, with our DFT code for their energies, our DFT code for the band edges and the permittivity, and pydefect 0.10.1 for the correction", "known_error": "Twenty donors' levels were 0.15 eV from measured ones on average, but the seven deeper than 0.1 eV were 0.4 off and the worst 1.4; formation energies were 0.5 eV off for Schottky and Frenkel pairs, nearly all in halides, and a like calculation of neutral oxygen vacancies was 0.8 eV off. All those tests but the oxygen vacancies' had VASP's energies for the supercells, and not our DFT code's. The cells weren't relaxed again in our DFT code, which would usually change the energies only slightly. A capture's relaxation and emission peak are more sensitive to that."}, "notes": ["Only the nearest neighbours are listed, so longer bonds may be left out. In such a compound of Mo, HSE06's gap may be too wide as well as too narrow, and the levels' depths err with it. The edges' error also passes into the formation energies of charged states, and of those with a shallow or localised carrier.", "The remaining notes are on the crystal's structure and ground state.", "The gap in r²SCAN is typically 20 to 30% too narrow, by our tests."], "caution": "Some of these results are doubtful; see the notes after them.", "values": {"host_band_gap_eV": 3.76, "stable_charges": [1, 0], "further_charges_may_be_stable": true, "transition_levels": [{"charges": "+1/0", "above_valence_band_eV": 3.16, "below_conduction_band_eV": 0.61, "kind": "electron localised at the defect"}], "formation_energy_with_fermi_level_at_valence_band_top_eV": {"+1": -1.37, "0": 1.79}, "formation_energy_with_fermi_level_in_mid_gap_eV": 0.51, "growth_for_these_energies": {"favours_the_defect": "most", "chemical_potentials_from_elements_at_0_K_eV": {"Cl": -1.2, "O": -1.22}, "in_equilibrium_with": ["the phases into which the crystal would decompose, in its place", "Cl₂ gas at 1000 K and 1 bar", "solid MoO₃ from the Materials Project", "solid Mo₉O₂₆ from the Materials Project"]}, "unpaired_electrons": {"+1": 0, "0": 1}, "capture_of_a_carrier": {"charge_before": 0, "captures": "hole", "zero_phonon_line_eV": 3.16, "relaxation_energy_eV": 0.87, "mean_phonon_energy_meV": 71, "huang_rhys_factor": 12.2, "classical_barrier_to_nonradiative_capture_eV": 1.5, "emission_peak_if_radiative_eV": 2.29, "emission_width_at_300_K_eV": 0.62}}, "structure": {"cell": {"a": 7.064, "b": 7.571, "c": 15.137, "beta": 106.35}, "sites": [["Ba", "4e", 0.1779, 0.1278, 0.3165], ["Mo", "4e", 0.2818, 0.137, 0.6002], ["Mo", "4e", 0.3296, 0.6473, 0.6348], ["Mo", "4e", 0.3479, 0.6276, 0.4148], ["O", "4e", 0.1069, 0.1468, 0.6607], ["O", "4e", 0.111, 0.6113, 0.6617], ["O", "4e", 0.1466, 0.1297, 0.4877], ["O", "4e", 0.189, 0.6152, 0.3066], ["O", "4e", 0.1961, 0.6359, 0.4909], ["O", "4e", 0.3439, 0.6128, 0.1195], ["O", "4e", 0.3663, 0.1205, 0.1149], ["O", "4e", 0.4332, 0.6394, 0.9157], ["O", "4e", 0.4318, 0.1128, 0.929], ["O", "4e", 0.4954, 0.135, 0.7577]], "relaxed_in": "r²SCAN", "starting_structure": "a calculated one from the Alexandria database"}, "ground_state": {"method": "r²SCAN", "program": "our DFT code", "energy_above_hull_meV_per_atom": 6, "magnetic_order": "none"}, "notes_on_the_results": {"notes": ["Charges from +1 to −1 were calculated, in a supercell of 112 atoms whose images lie 10.4 Å apart. There, at one mean-value k-point, away from Γ, VASP relaxed twelve defect structures with PBEsol, and then, with r²SCAN, the best at each charge that the defect held. A relaxation stops, often at its first step in the second functional, once it is predicted to gain under 4 meV more in the first or 8 meV in the second, and that gain is counted. One that runs out of steps may have up to 50 meV left. The size correction (after Kumagai and Oba) uses a static permittivity of 10 to 39 by axis. Of three sites it is on the one that is lowest at a charge of +1, by 0.09 and 1.21 eV in PBEsol. Its other charges were started only there, and on another site its levels may differ. Of the ten sites that O has, only three were calculated.", "Aligned by the mean electrostatic potential, HSE06's valence-band top lies 0.71 eV below r²SCAN's, and its conduction-band bottom 0.31 eV above r²SCAN's, whose gap is 2.75 eV with the supercell's settings. Unless it is said below, a deep level stays put while those edges move, so its depth changes by that edge's shift.", "The formation energies and levels are from single points in our DFT code with r²SCAN, at the same k-point, on the structures that VASP relaxed: the perfect cell's and the defect's at charges of +1, 0 and −1, and also as the trapped electron distorts it. The elements' energies are our DFT code's too, as the chemical potentials are. The structures, the spins, the orbitals that decide which states count and the relaxation that follows a capture are VASP's. So are r²SCAN's own gap and band edges above, and the energy by which the perfect crystal traps a carrier, which therefore compares only roughly with the energies here.", "At the level (+1/0) the electron is localised on a single Mo (one with 1 Cl and 5 O neighbours). Its energy is taken from the orbital that it fills, in the distorted cell with that orbital empty, since r²SCAN would spread it out, and moves with the conduction-band bottom from r²SCAN to HSE06. It isn't known whether the defect can turn negative, since no starting structure put a second electron into the first one's distortion.", "At a charge of +1, it has 2 Mo at 2.40 to 2.61 Å, 3 O at 2.78 to 2.85 Å and 1 Ba at 3.03 Å, where O had 2 Mo at 1.86 to 2.09 Å, 2 O at 2.43 to 2.62 Å and 1 Ba at 2.84 Å, and lies 0.5 Å off the site. At a charge of 0 the defect has the localised electron. 58% of its orbital is on one Mo, with 10% on another Mo and 7% on one O nearby. The first Mo's 5 bonds to O, of 1.69 to 2.35 Å, change by between −0.05 and +0.10 Å, and its bond to Cl, of 2.40 Å, hardly changes.", "These energies put the crystal 6 meV per atom above its competing phases of other formulas, which is within the functional's error, so it is taken as level with them, which narrows the chemical potentials' range or fixes them.", "At a charge of 0 the defect can capture a hole from the valence-band top, which frees 3.16 eV. The atoms then move, by 2.9 amu^½ Å in mass-weighted distance, and give 0.87 eV to phonons, so the emission peaks at 2.29 eV. Of that relaxation, 0.27 eV is the correction for the cell's size, mostly for the ions' polarisation beyond it. The motion and its forces are only those within the cell. By the forces that set off that motion, the phonons' mean energy is 71 meV, and so the Huang–Rhys factor is 12. That makes the band 0.59 eV wide at half its height in the cold, and 0.62 eV at 300 K. The two states' parabolas cross 1.5 eV up, which is the classical barrier to capture without light. Any error in HSE06's gap passes into these energies. Stiff modes rule the phonons' mean energy, so the Huang–Rhys factor is a lower bound. The hole is taken from its band's edge, though by this method it first traps itself in this crystal, by 0.75 eV, which would lower the zero-phonon line by as much. In our tests in GaN, this method's emission peaks were 0.15 to 0.9 eV too low.", "At a charge of −1 the extra electrons spread widely from each of the search's usual starting structures that settled in PBEsol, whose conduction band lies too low. So four distorted starting structures were relaxed again at a k-point where that band lies 0.19 eV higher. None gave a settled structure with those electrons localised in the gap. A DX centre isn't ruled out.", "These further numbers aren't settled. A state at a charge of −1 isn't counted, since this method can't put a further, loosely held electron on the same footing as the trapped first one. If it is counted, then by r²SCAN's own states, at +1, 0 and −1, without the trapped one, (0/−1) lies 0.03 eV below the conduction-band bottom. A carrier in a wide orbital is counted from its band edge there, and moves with it from r²SCAN to HSE06. The energy of so spread an electron depends on the cell. At its one k-point, the perfect crystal's lowest empty level lies 0.05 eV above the conduction-band bottom.", "By this method an electron also traps itself in the perfect crystal, by 0.38 eV, so no more than the rest of its depth binds it to the defect.", "Cl₂ and O₂ are taken as no richer than at 1000 K and 1 bar, and all else is at 0 K. With the Fermi level less than 1.37 eV above the valence-band top its energy is below zero, so it would form until it had pushed the Fermi level back. The supercell's shape and volume were held, and the strain around this Cl reaches its images, so the formation energies may be too high or too low."]}, "run_times": {"this_property": ["Our DFT code, r²SCAN single point (56 atoms, 18 k-points): 12 s on 16 vCPUs (AMD EPYC).", "Our DFT code, HSE06 single point with band energies (56 atoms, 18 k-points, bands at 2 k-points): 11 min on 32 vCPUs (AMD EPYC).", "Our DFT code, r²SCAN single point with band energies (56 atoms, 24 k-points, bands at 4 k-points): 20 s on 16 vCPUs (AMD EPYC).", "Our DFT code, r²SCAN DFPT Γ-point phonons, permittivity and Born charges with their ground state (56 atoms, 24 k-points, further k-points of its own for the field's response): 6.3 min on 16 vCPUs (AMD EPYC).", "pydefect, finite-size charge corrections, 19 runs: 2 to 10 s each on 4 vCPUs, summing to 72 s.", "Our DFT code, r²SCAN single point, 5 runs (112 atoms, 1 k-point): from 59 s to 2.1 min (both of those: charged cell) on 4 vCPUs (Intel Xeon), summing to 8.0 min.", "Our DFT code, r²SCAN single point with band energies (56 atoms, 24 k-points, bands at 12 k-points): 3.3 min on 4 vCPUs (Intel Xeon).", "Its runs, timed or not, include those on the perfect crystal, and any on an element, but not those behind its hull of competing phases."]}}